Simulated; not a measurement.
{"formula": "Zn5SeS4", "space_group": "I-4m2", "property": "point defect", "of": {"defect": "F on Se's site"}, "method": {"name": "r²SCAN supercell at one k-point, searched from several starting structures in PBEsol, corrected for its size, and set against HSE06's band edges", "program": "VASP 6.6.1, with our DFT code for the band edges and the permittivity, and pydefect 0.10.1 for the correction", "known_error": "Twenty donors' levels were 0.15 eV from measured ones on average, but the seven deeper than 0.1 eV were 0.4 off and the worst 1.4; formation energies were 0.5 eV off for Schottky and Frenkel pairs, nearly all in halides, and a like calculation of neutral oxygen vacancies was 0.8 eV off."}, "notes": ["Charges from +1 to −1 were calculated, in a supercell of 90 atoms whose images lie 11.6 Å apart. There, at one mean-value k-point, away from Γ, VASP relaxed twelve defect structures with PBEsol, and then, with r²SCAN, the best at each charge that the defect held. A relaxation stops, often at its first step in the second functional, once it is predicted to gain under 4 meV more in the first or 8 meV in the second, and that gain is counted. One that runs out of steps may have up to 50 meV left. The size correction (after Kumagai and Oba) uses a static permittivity of 8.7.", "The remaining notes are on the crystal's structure and ground state.", "The gap in r²SCAN is typically 20 to 30% too narrow, by our tests."], "caution": "Some of these results are doubtful; see the notes after them.", "structure": {"cell": {"a": 3.851, "c": 27.201}, "sites": [["Zn", "2a", 0, 0, 0], ["Zn", "4e", 0, 0, 0.1957], ["Zn", "4e", 0, 0, 0.4022], ["Se", "2c", 0, 0.5, 0.25], ["S", "4f", 0, 0.5, 0.0489], ["S", "4f", 0, 0.5, 0.6468]], "relaxed_in": "r²SCAN", "starting_structure": "a calculated one from the Materials Project"}, "values": {"host_band_gap_eV": 3.05, "stable_charges": [1, -1], "transition_levels": [{"charges": "+1/-1", "above_valence_band_eV": 2.15, "below_conduction_band_eV": 0.9}], "formation_energy_with_fermi_level_at_valence_band_top_eV": {"+1": -0.61, "-1": 3.69}, "formation_energy_with_fermi_level_in_mid_gap_eV": 0.91, "growth_for_these_energies": {"favours_the_defect": "most", "chemical_potentials_from_elements_at_0_K_eV": {"F": -3.89, "Se": -1.7}, "in_equilibrium_with": ["the phases into which the crystal would decompose, in its place", "elemental Zn", "solid ZnSe from the Materials Project", "solid ZnF₂ from the Materials Project"]}}, "ground_state": {"method": "r²SCAN", "program": "our DFT code", "energy_above_hull_meV_per_atom": 6, "magnetic_order": "none"}, "notes_on_the_results": {"notes": ["Aligned by the mean electrostatic potential, HSE06's valence-band top lies 0.41 eV below r²SCAN's, and its conduction-band bottom 0.20 eV above r²SCAN's, whose gap is 2.44 eV with the supercell's settings. Unless it is said below, a deep level stays put while those edges move, so its depth changes by that edge's shift.", "The level (+1/−1) takes more than one electron at once (negative U), and there the charge 0 lies 0.16 eV higher with its electron self-trapped (and its self-interaction taken out).", "At a charge of +1, it has 2 Zn at 2.02 Å, where Se had 4 Zn at 2.43 Å (of which 2 Zn are now 3.23 Å away), and lies 0.6 Å off the site. At a charge of −1, it has 2 Zn at 1.97 Å, where Se had 4 Zn at 2.43 Å (of which 2 Zn are now 2.89 Å away), and lies 1.2 Å off the site, and 2 Zn atoms have moved 0.7 Å towards the defect's site.", "These energies put the crystal 6 meV per atom above its competing phases of other formulas, which is within the functional's error, so it is taken as level with them, which narrows the chemical potentials' range or fixes them.", "The following capture's numbers are only for information, and aren't settled, since one of its two states is never stable. At a charge of 0 the defect can capture a hole from the valence-band top, which frees 2.31 eV. The atoms then move, by 8.4 amu^½ Å in mass-weighted distance, and give 1.26 eV to phonons, so the emission peaks at 1.05 eV. Of that relaxation, 0.10 eV is the correction for the cell's size, mostly for the ions' polarisation beyond it. The motion and its forces are only those within the cell. By the forces that set off that motion, the phonons' mean energy is 20 meV, and so the Huang–Rhys factor is 62. That makes the band 0.38 eV wide at half its height in the cold, and 0.62 eV at 300 K. The two states' parabolas cross 0.22 eV up, which is the classical barrier to capture without light. Any error in HSE06's gap passes into these energies. This capture is at the level (+1/0), 2.31 eV above the valence-band top and 0.74 eV below the conduction-band bottom. That isn't among the levels above, since the state at a charge of 0 misses being stable by 0.16 eV where it comes nearest. In that state the electron traps itself. It is shared by two Zn, which close from 4.46 to 3.16 Å and hold 22% of its orbital each.", "With the Fermi level at the valence-band top, the formation energy is 1.70 eV at a charge of 0. By these runs that charge is never stable.", "F₂ is taken as no richer than at 1000 K and 1 bar, and all else is at 0 K. With the Fermi level less than 0.61 eV above the valence-band top its energy is below zero, so it would form until it had pushed the Fermi level back.", "Only the nearest neighbours are listed, so longer bonds may be left out. HSE06 often makes so wide a gap too narrow, by a few tenths of an eV or, in the widest, by over 2 eV, so levels may lie further from one edge or both than is given, and one just inside the true gap may be missed. The edges' error also passes into the formation energies of charged states, and of those with a shallow or localised carrier."]}, "run_times": {"this_property": ["Our DFT code, r²SCAN single point (10 atoms, 49 k-points): 9 s on 4 vCPUs (AMD EPYC).", "Our DFT code, HSE06 single point (10 atoms, 49 k-points): 41 s on 16 vCPUs (AMD EPYC).", "Our DFT code, r²SCAN single point with band energies (10 atoms, 144 k-points, bands at 4 k-points): 14 s on 4 vCPUs (AMD EPYC).", "Our DFT code, r²SCAN DFPT Γ-point phonons, permittivity and Born charges with their ground state (10 atoms, 81 k-points, further k-points of its own for the field's response): 33 s on 16 vCPUs (AMD EPYC).", "pydefect, finite-size charge corrections, 17 runs: 2 to 7 s each on 4 vCPUs, summing to 53 s.", "Its runs, timed or not, include those on the perfect crystal, and any on an element, but not those behind its hull of competing phases."]}}